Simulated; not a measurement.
{"formula": "Rb3Sm(BO3)2", "space_group": "P-3m1", "property": "effective masses", "method": {"name": "r²SCAN without spin–orbit coupling or phonons, as the bare bands' conductivity masses, averaged over each edge's carriers at 300 K", "program": "Our DFT code and BoltzTraP2 26.3.1", "known_error": "We have no test with 4f electrons in the core, and in our tests against HSE06 with spin–orbit coupling, r²SCAN's mean masses were 8% off for the electrons of 12 semiconductors and 13% off for the holes of nine, which were mostly too light."}, "notes": ["A carrier's mass is the harmonic mean over directions.", "The distance to the next band is the least at one k-point, among the states within 0.1 eV of the edge.", "Real 4f levels, which are left out, can lie within the gap, and then take the place of a band edge.", "Values are capped at 50 mₑ. A heavier mass is only rough, and the interpolation's noise can make it far too light.", "The remaining notes are on the crystal's structure and ground state.", "Sm is calculated as trivalent, with its 4f electrons held in the core, so their moment and levels are left out. Its PAW file is pslibrary's, regenerated with an added f projector that was set by agreement with VASP.", "Sm's empty 4f level may really lie below the conduction band, and narrow the gap.", "The gap in r²SCAN is usually too narrow, unless a real 4f level lies inside it."], "values": {"electron_mass_mₑ": 0.55, "electron_masses_by_direction_mₑ": {"in the ab plane": 0.66, "along c": 0.41}, "electron_density_of_states_mass_mₑ": 0.56, "effective_density_of_conduction_states_at_300_K_per_cm3": 1e+19, "conduction_bottom_at": "Γ", "distance_to_the_next_conduction_band_eV": 1.77, "hole_mass_mₑ": 2.5, "hole_masses_by_direction_mₑ": {"in the ab plane": 1.7, "along c": "over 50"}, "hole_density_of_states_mass_mₑ": 4.1, "effective_density_of_valence_states_at_300_K_per_cm3": 2.1e+20, "valence_top_at": "Γ", "distance_to_the_next_valence_band_eV": 0.18}, "structure": {"cell": {"a": 5.679, "c": 7.118}, "sites": [["Rb", "1a", 0, 0, 0], ["Rb", "2d", "1/3", "2/3", 0.2479], ["Sm", "1b", 0, 0, 0.5], ["B", "2d", "1/3", "2/3", 0.6947], ["O", "6i", 0.1923, 0.8077, 0.6943]], "relaxed_in": "r²SCAN", "starting_structure": "a calculated one from the Alexandria database"}, "ground_state": {"method": "r²SCAN", "program": "our DFT code", "energy_above_hull_meV_per_atom": 0, "magnetic_order_without_4f_moments": "none"}, "notes_on_the_results": {"notes": ["Holes, whose edge lies at Γ: 1.66 mₑ in the ab plane and 390 along c, with a harmonic mean of 2.49. Their density-of-states mass, with all bands and valleys, is 4.14 mₑ. At the edge's own wavevector, the next band lies 0.20 eV lower. Among the states within 0.1 eV of the edge, that vertical distance falls to about 0.18 eV."]}, "run_times": {"this_property": ["Our DFT code, r²SCAN single point with band energies, 3 runs (12 atoms, 4×4×4 k-mesh): from 6 s (bands at 3 k-points) to 12 s (bands at 38 k-points) on 4 vCPUs (Intel Xeon), summing to 26 s.", "Our DFT code, r²SCAN single point with band energies, 4 runs (12 atoms, 4×4×4 k-mesh): from 5 s (bands at 99 k-points) to 13 s (bands at 320 k-points) on 16 vCPUs (Intel Xeon), summing to 36 s.", "BoltzTraP2, band interpolation and Boltzmann transport (12 atoms, 3 bands, 225 irreducible k-points): 7 s on 4 vCPUs (AMD EPYC).", "Together these used 12 vCPU-minutes."]}}